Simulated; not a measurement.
{"formula": "AgPt2F11", "space_group": "I4/mcm", "property": "orbital make-up of the electronic states", "method": {"name": "r²SCAN, with Löwdin's projections of the states", "program": "our DFT code", "known_error": "In our tests on 61 crystals, our DFT code and VASP agreed within 0.05 eV on a centre and 1 point on a share nine times in ten, but another choice of orbitals often changes a share by 10 to 60% of itself, and typically moves a centre by 0.1 eV, or by 0.3 for an early metal's d and 0.7 for a metal's p."}, "notes": ["Our DFT code projects the states on free atoms' orbitals, made orthogonal by Löwdin's method, and our own script averages over energy, so counts and shares are approximate.", "A shell's centre is the mean energy of the middle 80% of its filled states, over all its element's atoms, and its marks are the means around their 10% and 90% points. Its count includes its share of the bonds, so a formally empty shell has one too.", "What a shell has below the lowest energy that is counted, as in the 2s bands of N, O and F, is left out, so its count can be short.", "Energies are from the Fermi level, and states are counted down to −12 eV. A shell may have gaps between its marks, so its centre is a mean and needn't be a level. Weight in a distant band can pull a mark far out, and the centre too.", "Densities of states are of both spins, and are converged to about 5%, except beside narrow peaks and in dips. Those at the Fermi level are averaged over about 0.1 eV, so beside a steep edge they take in its tail.", "The rest of the states lies in shells that aren't named, such as most elements' outer s, or in no orbital, as between the atoms. Most metals' empty p shells aren't projected on, so their neighbours' counts and shares take in part of that weight.", "These states are calculated without spin–orbit coupling, which would split Pt 5d.", "The remaining notes are on the crystal's structure and ground state.", "Without a U, r²SCAN can turn an insulating oxide or halide with moments into a metal.", "The magnetic orders were compared without spin–orbit coupling, which is strong on Pt, and can change which is lowest.", "r²SCAN can give a metal moments that are too large, or that the real one lacks, and can choose the wrong order."], "values": {"filled_shells": {"Ag 4d": {"electrons_per_atom": 9.7, "centre_eV": -0.92, "lower_mark_eV": -2.7, "upper_mark_eV": -0.4}, "Pt 5d": {"electrons_per_atom": 7.1, "centre_eV": -4.27, "lower_mark_eV": -7.1, "upper_mark_eV": -0.3}, "F 2p": {"electrons_per_atom": 5.5, "centre_eV": -3.42, "lower_mark_eV": -6.3, "upper_mark_eV": -1.2}}, "states_at_the_fermi_level_per_eV_per_atom": 0.68, "mean_states_per_eV_per_atom_in_ranges_from_the_fermi_level": {"−1.5 to 0 eV": 0.95, "−0.3 to 0 eV": 0.96, "0 to 0.3 eV": 0.47, "0 to 1.5 eV": 0.095}, "shares_at_the_fermi_level_percent": {"F 2p": 48, "Pt 5d": 39, "Ag 4d": 11, "the rest": 1}, "states_at_the_fermi_level_per_eV_per_atom_of_its_element": {"Ag 4d": 1.07, "Pt 5d": 1.84, "F 2p": 0.42}}, "structure": {"cell": {"a": 8.946, "c": 10.196}, "sites": [["Ag", "4a", 0, 0, 0.25], ["Pt", "8h", 0.1603, 0.6603, 0], ["F", "4d", 0, 0.5, 0], ["F", "8h", 0.3069, 0.8069, 0], ["F", "32m", 0.0566, 0.232, 0.3678]], "relaxed_in": "r²SCAN", "starting_structure": "a calculated one from the Alexandria database"}, "ground_state": {"method": "r²SCAN", "program": "our DFT code", "energy_above_hull_meV_per_atom": 59, "magnetic_order": "ferromagnetic"}, "notes_on_the_results": {"notes": ["Within 1.5 eV of the Fermi level the density of states, per eV and atom and averaged over about 0.1 eV, is highest (1.66) at −0.65 eV. It stays above half of that from −1.13 to −0.12 eV. Within 1.5 eV of the Fermi level it is lowest (0.000) at +1.10 eV.", "The remaining notes are on the crystal's structure and ground state.", "The crystal's relaxation began in space group Ibam with 28 atoms in the primitive cell, and ended within 0.03 Å of the higher symmetry of space group I4/mcm.", "The ground state's Fermi level lies about 0.2 eV below a gap of about 1.7 eV, with 4 holes between them for every 28 atoms.", "Spin–orbit coupling takes the ground state's largest spin moment from 0.32 to 0.20 μB."]}, "run_times": {"this_property": ["Our DFT code, r²SCAN single point with density of states (28 atoms, 6×6×6 k-mesh, 11×11×11 k-mesh for the density of states, spin-polarised): 3.3 min on 16 vCPUs (AMD EPYC)."]}}